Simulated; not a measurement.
{"formula": "La6Zn2Ga", "space_group": "Fmmm", "property": "Bader charges", "method": {"name": "r²SCAN, with Bader's analysis of the density", "program": "our DFT code", "known_error": "In our tests on over 100 crystals, our DFT code's and VASP's mean charges of an element differed by 0.01 e in the median, and by about 0.3 e at most, in perchlorates, where our DFT code's match a calculation with all the electrons."}, "notes": ["A Bader charge is not an oxidation state: in a salt it's usually smaller, and in an alloy it also counts how the atoms share the space.", "Our own script averages the atoms' charges, and gives any maximum of the density on a bond between two like atoms of a non-metal or metalloid to those atoms.", "Electrons between the atoms, as in an electride, count as an atom's unless the density has a maximum there.", "The remaining notes are on the crystal's structure and ground state.", "r²SCAN can give a metal moments that are too large, or that the real one lacks, and can choose the wrong order."], "values": {"mean_charges_e": {"La": 0.68, "Zn": -1.28, "Ga": -1.54}, "mean_basin_volumes_Å3": {"La": 30.8, "Zn": 28.9, "Ga": 31.9}}, "structure": {"cell": {"a": 5.452, "b": 12.256, "c": 16.422}, "sites": [["La", "8h", 0, 0.3577, 0], ["La", "16m", 0, 0.1406, 0.1671], ["Zn", "8i", 0, 0, 0.3326], ["Ga", "4a", 0, 0, 0]], "relaxed_in": "r²SCAN", "starting_structure": "a calculated one from the Alexandria database"}, "ground_state": {"method": "r²SCAN", "program": "our DFT code", "energy_above_hull_meV_per_atom": 20, "magnetic_order": "ferromagnetic"}, "run_times": {"this_property": ["Our DFT code, r²SCAN single point with Bader charges (9 atoms, 324 k-points, spin-polarised): 49 s on 16 vCPUs (AMD EPYC)."]}}